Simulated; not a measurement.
{"property": "binding energies and charge levels of a defect pair", "host": "β-Si₃N₄", "formula": "Si3N4", "space_group": "P6_3/m", "defect": "C on a site of Si next to a vacancy of Si", "symbol": "C_Si–v_Si", "method": "The defects' values and the gaps are calculated by DFT, and not measured. The main ones are the hybrid HSE06's, with PBE0's and r²SCAN's beside them where those were obtained. The program is the DFT code (and for some runs version 0.2.0), a plane-wave PAW code, at 420 eV, with one mean-value k-point in each supercell. In every functional the cell is held at r²SCAN's lattice, and the host's sites and the distances between them are r²SCAN's. At each charge r²SCAN relaxed many starts in the small cell (sites, bonds made or broken, spins and random moves), and the best of those in the main cell. HSE06 then relaxed the best few at the charges that might be stable, with further starts where a carrier might settle on one atom. PBE0, whose gap is wider, relaxed HSE06's lowest states again. Charged cells have Kumagai and Oba's correction (Phys. Rev. B 89, 195205), by our own code, with the static permittivity. Band edges are the perfect crystal's in the same functional, a hybrid's from a coarse mesh plus r²SCAN's change to a fine one, and they aren't shifted to the measured gap. As a check of the size, r²SCAN's lowest structures were relaxed again in the large cell. There is no spin–orbit coupling, dispersion term or vibrational energy. Each run's spin is collinear and fixed. Open shells with no net spin were tried only on dangling bonds in a covalent crystal, or where some moments had turned over by themselves. Holes on separate anions were mostly tried only with parallel spins, so their net spin is undecided.", "known_error": "Against 60 measured levels of pairs, most of them in Si and none a deep one in an oxide, this method's HSE06 missed by 0.09 eV on average and by at most 0.42, so close levels or spins may be in the wrong order, and 14 of the 60 came out metastable or at or beyond a band's edge. Against 18 measured binding energies HSE06 missed by 0.21 eV on average and by at most 0.74, nearly always binding too strongly. Other functionals' values weren't checked against measurements. Levels in wide-gap oxides and nitrides are probably less sure, since they move with the share of exact exchange. The large cell moved about 95% of r²SCAN's levels and bindings by 0.09 eV or less, though it tends to move a layered host's further. Searching 61 defects again, with three times the random moves, found a lower state in HSE06 for 5 of them, by 0.2 to 0.5 eV, and at 7 of 183 stable charges.", "definitions": "The two parts are nearest neighbours of their kinds of site, and an interstitial lies beside its partner or on an atom beside it. A binding energy is the separate parts' energy less the pair's, so it's positive where they attract. At a fixed charge the parts share it in the cheapest way that their counted states allow, which may leave a hole (h⁺) or an electron (e⁻) to the crystal. At a given Fermi level each has its own stable charge, and electrons come and go at that level. A neutral defect is the lowest of its neutral state and its charged ones with their carriers given to the crystal, at the band's edge or self-trapped. Each charge has the lowest sites, shape and spin that were found for it, so a level may join states on unlike sites. Levels are thermodynamic. Stable charges, structures and unlabelled values are HSE06's. A level at or just beyond an edge is of a localised state, and may lie inside the real gap, above all where HSE06's is too narrow. Another functional's values are for the same charges, from its own valence band, and may lie outside its own gap. They're left out where no such state was obtained in it, or its lowest isn't counted. A state isn't counted if a carrier has over 30% of its weight spread on the far half of the atoms, so shallow, hydrogen-like levels are missing, and such a donor or acceptor shows as charged across the gap. Nor is one in which the host breaks down at an extreme charge, by joining its anions with more holes than the parts bring or by further atoms leaving their sites, though most that have a milder charge's shape do count, as do most pairs with v_O at +2. Such states weren't searched in full. A state's energy is its cell's less the perfect cell's, with its electrons exchanged at the valence band's top and no reservoir for its atoms. Its nearest atoms are in Å from its middle. An atom's moment is the spin in its share of the cell, which can be a neighbour's dangling bond's. A small v is a vacancy.", "notes_with_values_in_HSE06_unless_they_name_another_method": ["Some of these results are doubtful; see the notes after them."], "band_gap_eV": {"HSE06": 5.78, "PBE0": 6.54, "r2SCAN": 4.99}, "binding_energies": {"at_fixed_charge": [{"reaction": "C_Si(+1) + v_Si(0) + h⁺ → C_Si–v_Si(+2)", "doubt": "Undecided, since in HSE06 it would move by +0.3 eV with the rearranged states that aren't counted.", "binding_eV": {"HSE06": 2.9}}, {"reaction": "C_Si(+1) + v_Si(0) → C_Si–v_Si(+1)", "binding_eV": {"HSE06": 2.77, "PBE0": 2.77}}, {"reaction": "C_Si(0) + v_Si(0) → C_Si–v_Si(0)", "binding_eV": {"HSE06": 2.36, "PBE0": 2.35, "r2SCAN": 2.42, "r2SCAN_in_the_large_cell": 2.33}}, {"reaction": "C_Si(0) + v_Si(-1) → C_Si–v_Si(-1)", "binding_eV": {"HSE06": 2.0, "PBE0": 2.0, "r2SCAN": 2.0, "r2SCAN_in_the_large_cell": 1.91}}, {"reaction": "C_Si(0) + v_Si(-2) → C_Si–v_Si(-2)", "binding_eV": {"HSE06": 1.41, "PBE0": 1.41, "r2SCAN": 1.44, "r2SCAN_in_the_large_cell": 1.36}}, {"reaction": "C_Si(0) + v_Si(-4) → C_Si–v_Si(-4)", "binding_eV": {"HSE06": 0.96, "PBE0": 0.96, "r2SCAN": 1.02, "r2SCAN_in_the_large_cell": 1.09}}, {"reaction": "C_Si(-2) + v_Si(-4) → C_Si–v_Si(-6)", "binding_eV": {"HSE06": -1.19, "PBE0": -1.19, "r2SCAN": -1.17, "r2SCAN_in_the_large_cell": -1.2}}], "by_fermi_level_in_HSE06": [{"fermi_level": "the valence band's top", "reaction": "C_Si(+1) + v_Si(0) → C_Si–v_Si(+2) + e⁻", "doubt": "Undecided, since in HSE06 it would move by -0.3 eV with the rearranged states that aren't counted.", "binding_eV": {"HSE06": 2.9}}, {"fermi_level": "mid-gap", "reaction": "C_Si(0) + v_Si(-2) → C_Si–v_Si(-2)", "binding_eV": {"HSE06": 1.41}}, {"fermi_level": "the conduction band's bottom", "reaction": "C_Si(-4) + v_Si(-4) → C_Si–v_Si(-6) + 2 e⁻", "binding_eV": {"HSE06": -1.94}}], "between_neutral_defects_in_HSE06": {"binding_eV": {"HSE06": 2.36}, "with_their_carriers_in_the_crystal": []}}, "stable_charges_in_HSE06": [2, 1, 0, -1, -2, -4, -6], "charge_transition_levels": [{"transition": "(+2/+1)", "above_valence_band_eV": {"HSE06": 0.12, "PBE0": 0.5}, "below_conduction_band_in_HSE06_eV": 5.65}, {"transition": "(+1/0)", "above_valence_band_eV": {"HSE06": 0.86, "PBE0": 1.24}, "below_conduction_band_in_HSE06_eV": 4.92}, {"transition": "(0/-1)", "above_valence_band_eV": {"HSE06": 1.57, "PBE0": 1.95, "r2SCAN": 1.06, "r2SCAN_in_the_large_cell": 1.06}, "below_conduction_band_in_HSE06_eV": 4.21}, {"transition": "(-1/-2)", "above_valence_band_eV": {"HSE06": 2.29, "PBE0": 2.67, "r2SCAN": 1.7, "r2SCAN_in_the_large_cell": 1.73}, "below_conduction_band_in_HSE06_eV": 3.49}, {"transition": "(-2/-4)", "above_valence_band_eV": {"HSE06": 3.45, "PBE0": 3.83, "r2SCAN": 2.69, "r2SCAN_in_the_large_cell": 2.72}, "below_conduction_band_in_HSE06_eV": 2.33}, {"transition": "(-4/-6)", "above_valence_band_eV": {"HSE06": 5.33, "PBE0": 5.72, "r2SCAN": 4.69, "r2SCAN_in_the_large_cell": 4.74}, "below_conduction_band_in_HSE06_eV": 0.45}], "levels_of_metastable_charges_between": [{"transition": "(-2/-3)", "above_valence_band_eV": {"HSE06": 3.63, "r2SCAN": 2.66}, "below_conduction_band_in_HSE06_eV": 2.14}, {"transition": "(-3/-4)", "above_valence_band_eV": {"HSE06": 3.26, "r2SCAN": 2.72}, "below_conduction_band_in_HSE06_eV": 2.51}, {"transition": "(-5/-6)", "above_valence_band_eV": {"HSE06": 4.78, "r2SCAN": 4.25}, "below_conduction_band_in_HSE06_eV": 0.99}], "parts_alone": {"C_Si": {"stable_charges_in_HSE06": [1, 0, -2, -4], "charge_transition_levels": [{"transition": "(+1/0)", "above_valence_band_eV": {"HSE06": 0.44, "PBE0": 0.82, "r2SCAN": -0.01, "r2SCAN_in_the_large_cell": -0.01}, "below_conduction_band_in_HSE06_eV": 5.33}, {"transition": "(0/-2)", "above_valence_band_eV": {"HSE06": 4.26, "PBE0": 4.64, "r2SCAN": 3.59, "r2SCAN_in_the_large_cell": 3.6}, "below_conduction_band_in_HSE06_eV": 1.52}, {"transition": "(-2/-4)", "above_valence_band_eV": {"HSE06": 5.4, "PBE0": 5.79, "r2SCAN": 4.72, "r2SCAN_in_the_large_cell": 4.73}, "below_conduction_band_in_HSE06_eV": 0.38}], "levels_of_metastable_charges_between": [{"transition": "(0/-1)", "above_valence_band_eV": {"HSE06": 4.32, "PBE0": 4.7, "r2SCAN": 3.55, "r2SCAN_in_the_large_cell": 3.55}, "below_conduction_band_in_HSE06_eV": 1.46}, {"transition": "(-1/-2)", "above_valence_band_eV": {"HSE06": 4.2, "PBE0": 4.59, "r2SCAN": 3.63, "r2SCAN_in_the_large_cell": 3.65}, "below_conduction_band_in_HSE06_eV": 1.58}, {"transition": "(-2/-3)", "above_valence_band_eV": {"HSE06": 5.41, "PBE0": 5.8, "r2SCAN": 4.66, "r2SCAN_in_the_large_cell": 4.7}, "below_conduction_band_in_HSE06_eV": 0.36}, {"transition": "(-3/-4)", "above_valence_band_eV": {"HSE06": 5.39, "PBE0": 5.77, "r2SCAN": 4.77, "r2SCAN_in_the_large_cell": 4.75}, "below_conduction_band_in_HSE06_eV": 0.39}]}, "v_Si": {"stable_charges_in_HSE06": [0, -1, -2, -3, -4], "charge_transition_levels": [{"transition": "(0/-1)", "above_valence_band_eV": {"HSE06": 1.21, "PBE0": 1.6, "r2SCAN": 0.64, "r2SCAN_in_the_large_cell": 0.64}, "below_conduction_band_in_HSE06_eV": 4.56}, {"transition": "(-1/-2)", "above_valence_band_eV": {"HSE06": 1.69, "PBE0": 2.08, "r2SCAN": 1.14, "r2SCAN_in_the_large_cell": 1.18}, "below_conduction_band_in_HSE06_eV": 4.08}, {"transition": "(-2/-3)", "above_valence_band_eV": {"HSE06": 3.06, "PBE0": 3.43, "r2SCAN": 2.12, "r2SCAN_in_the_large_cell": 2.25}, "below_conduction_band_in_HSE06_eV": 2.72}, {"transition": "(-3/-4)", "above_valence_band_eV": {"HSE06": 3.39, "PBE0": 3.77, "r2SCAN": 2.85, "r2SCAN_in_the_large_cell": 2.91}, "below_conduction_band_in_HSE06_eV": 2.39}]}}, "states": [{"method": "HSE06", "charge": 3, "stable_for_fermi_levels_eV": null, "net_spin_μB": 1, "structure": "One Si lies between the sites, with 4 N at 1.72 to 1.91 Å. One C lies 0.77 Å from a 4-fold site of Si, with 3 N at 1.33 to 1.38 Å. A 4-fold site of Si is empty, 1.07 Å from the Si and 4.72 Å from the C. A 4-fold site of Si is empty, 2.24 Å from the Si and 3.14 Å from the C. The two empty sites are 3.00 Å apart. Those two atoms are 4.04 Å apart. Of the host's other atoms, these have drawn together: N–N from 2.91 to 1.25 Å. Its largest moments, in μB, are 0.83 on N, -0.81 on N, 0.80 on N and 0.10 on N. With opposed moments it may be a broken-symmetry stand-in, in which case the true spin state and the gaps to other spins may differ.", "energy_eV": {"HSE06": 1037.074}, "of_which_Kumagai_Oba_correction_eV": 1.257}, {"method": "HSE06", "charge": 2, "stable_for_fermi_levels_eV": [0.0, 0.12], "net_spin_μB": 2, "structure": "One C lies 0.77 Å from a 4-fold site of Si, with 3 N at 1.28 to 1.42 Å. A 4-fold site of Si is empty, 3.08 Å from the C. Of the host's other atoms, these have drawn together: N–N from 2.91 to 1.24 Å. Its largest moments, in μB, are 0.85 on N and 0.79 on N.", "energy_eV": {"HSE06": 1035.786}, "of_which_Kumagai_Oba_correction_eV": 0.364, "nearest_atoms": ["C -0.33 0.18 1.49", "N -0.10 0.75 0.37", "N -1.02 -1.06 1.49", "N 0.04 0.73 2.75", "N 0.28 0.81 -3.02", "N -1.00 -1.42 -1.49", "N 2.07 -1.48 -0.67", "N 2.07 -1.48 0.57"]}, {"method": "HSE06", "charge": 1, "stable_for_fermi_levels_eV": [0.12, 0.86], "net_spin_μB": 3, "structure": "One C lies 0.78 Å from a 4-fold site of Si, with 3 N at 1.28 to 1.43 Å. A 4-fold site of Si is empty, 3.08 Å from the C. Of the host's other atoms, these have drawn together: N–N from 2.91 to 1.37 Å. Its largest moments, in μB, are 0.85 on N, 0.80 on N, 0.45 on N and 0.42 on N.", "energy_eV": {"HSE06": 1035.908}, "of_which_Kumagai_Oba_correction_eV": -0.016, "nearest_atoms": ["C -0.34 0.19 1.49", "N -0.13 0.77 0.37", "N -1.03 -1.06 1.50", "N 0.05 0.73 2.75", "N -1.02 -1.41 -1.50", "N 0.27 0.81 -3.03", "N 2.02 -1.43 -0.72", "N 2.03 -1.43 0.65"], "next_state_found": {"method": "HSE06", "higher_by_eV": {"HSE06": 0.0}, "net_spin_μB": 1, "structure": "One C lies 0.79 Å from a 4-fold site of Si, with 3 N at 1.28 to 1.43 Å. A 4-fold site of Si is empty, 3.08 Å from the C. Of the host's other atoms, these have drawn together: N–N from 2.91 to 1.37 Å. Its largest moments, in μB, are 0.84 on N, 0.78 on N, -0.45 on N and -0.42 on N. With opposed moments it may be a broken-symmetry stand-in, in which case the true spin state and the gaps to other spins may differ."}}, {"method": "HSE06", "charge": 0, "stable_for_fermi_levels_eV": [0.86, 1.57], "net_spin_μB": 2, "structure": "One C lies 0.78 Å from a 4-fold site of Si, with 3 N at 1.28 to 1.43 Å. A 4-fold site of Si is empty, 3.08 Å from the C. Of the host's other atoms, these have drawn together: N–N from 2.91 to 1.37 Å. Its largest moments, in μB, are 0.76 on N, 0.46 on N and 0.41 on N.", "energy_eV": {"HSE06": 1036.766}, "of_which_Kumagai_Oba_correction_eV": 0, "nearest_atoms": ["C -0.34 0.19 1.49", "N -0.13 0.77 0.38", "N -1.03 -1.06 1.49", "N 0.05 0.73 2.75", "N 0.35 0.79 -2.99", "N -1.01 -1.40 -1.50", "N 2.02 -1.42 -0.72", "N 2.02 -1.43 0.64"], "next_state_found": {"method": "HSE06", "higher_by_eV": {"HSE06": 0.0}, "net_spin_μB": 0, "structure": "One C lies 0.78 Å from a 4-fold site of Si, with 3 N at 1.28 to 1.43 Å. A 4-fold site of Si is empty, 3.08 Å from the C. Of the host's other atoms, these have drawn together: N–N from 2.91 to 1.37 Å. Its largest moments, in μB, are 0.74 on N, -0.46 on N and -0.41 on N. With opposed moments it may be a broken-symmetry stand-in, in which case the true spin state and the gaps to other spins may differ."}}, {"method": "HSE06", "charge": -1, "stable_for_fermi_levels_eV": [1.57, 2.29], "net_spin_μB": 1, "structure": "One Si lies between the sites, with 4 N at 1.73 to 1.82 Å. One C lies 0.78 Å from a 4-fold site of Si, with 3 N at 1.27 to 1.43 Å. A 4-fold site of Si is empty, 1.04 Å from the Si and 4.70 Å from the C. A 4-fold site of Si is empty, 2.22 Å from the Si and 3.08 Å from the C. The two empty sites are 3.00 Å apart. Those two atoms are 4.00 Å apart. Of the host's other atoms, these have drawn together: N–N from 2.91 to 1.37 Å. Its largest moments, in μB, are 0.47 on N and 0.38 on N.", "energy_eV": {"HSE06": 1038.332}, "of_which_Kumagai_Oba_correction_eV": 0.377, "nearest_atoms": ["Si 0.10 -1.05 0.69", "C -0.88 1.52 -2.22", "N -0.65 2.11 -1.12", "N -1.57 0.27 -2.22", "N -0.50 2.06 -3.49", "N 0.06 -1.97 2.18", "N -0.01 -2.09 -0.69", "N -1.43 -0.18 0.75", "N 2.61 -2.29 0.75", "N 1.39 0.03 -0.03", "N -0.13 2.15 2.29", "N 1.47 -0.07 -1.39"], "next_state_found": {"method": "HSE06", "higher_by_eV": {"HSE06": 0.12}, "net_spin_μB": 1, "structure": "One C lies 0.76 Å from a 4-fold site of Si, with 3 N at 1.27 to 1.44 Å. A 4-fold site of Si is empty, 3.08 Å from the C. Of the host's other atoms, these have drawn together: N–N from 2.91 to 1.37 Å. Its largest moments, in μB, are 0.47 on N and 0.40 on N."}}, {"method": "HSE06", "charge": -2, "stable_for_fermi_levels_eV": [2.29, 3.45], "net_spin_μB": 0, "structure": "One Si lies between the sites, with 4 N at 1.74 to 1.79 Å. One C lies 0.78 Å from a 4-fold site of Si, with 3 N at 1.27 to 1.44 Å. A 4-fold site of Si is empty, 1.08 Å from the Si and 4.70 Å from the C. A 4-fold site of Si is empty, 2.13 Å from the Si and 3.08 Å from the C. The two empty sites are 3.00 Å apart. Those two atoms are 3.93 Å apart. Of the host's other atoms, these have drawn together: N–N from 2.91 to 1.52 Å.", "energy_eV": {"HSE06": 1040.621}, "of_which_Kumagai_Oba_correction_eV": 1.181, "nearest_atoms": ["Si 0.11 -0.99 0.67", "C -0.89 1.50 -2.21", "N -0.68 2.10 -1.11", "N -1.60 0.26 -2.21", "N -0.50 2.04 -3.48", "N 0.06 -1.95 2.17", "N -0.01 -2.07 -0.69", "N 1.32 0.09 0.03", "N -1.47 -0.18 0.76", "N 2.62 -2.38 0.75", "N -0.14 2.14 2.31", "N 1.41 -0.05 -1.48"], "next_state_found": {"method": "HSE06", "higher_by_eV": {"HSE06": 0.14}, "net_spin_μB": 0, "structure": "One C lies 0.77 Å from a 4-fold site of Si, with 3 N at 1.27 to 1.45 Å. A 4-fold site of Si is empty, 3.07 Å from the C. Of the host's other atoms, these have drawn together: N–N from 2.91 to 1.53 Å."}}, {"method": "HSE06", "charge": -3, "stable_for_fermi_levels_eV": null, "net_spin_μB": 1, "structure": "One C lies 0.76 Å from a 4-fold site of Si, with 3 N at 1.27 to 1.45 Å. A 4-fold site of Si is empty, 3.07 Å from the C. Its largest moments, in μB, are 0.54 on N and 0.36 on N.", "energy_eV": {"HSE06": 1044.252}, "of_which_Kumagai_Oba_correction_eV": 2.426}, {"method": "HSE06", "charge": -4, "stable_for_fermi_levels_eV": [3.45, 5.33], "net_spin_μB": 0, "structure": "One C lies between the sites, with 3 N at 1.24 to 1.49 Å. A 4-fold site of Si is empty, 1.86 Å from the C. A 4-fold site of Si is empty, 1.43 Å from the C. The two empty sites are 3.00 Å apart.", "energy_eV": {"HSE06": 1047.515}, "of_which_Kumagai_Oba_correction_eV": 3.946, "nearest_atoms": ["C 0.36 -0.08 0.29", "N -0.70 0.49 -0.01", "N 0.69 -1.48 -0.05", "N 1.34 0.45 1.28", "N 0.56 3.05 -0.14", "N -2.01 -1.62 -1.75", "N -2.02 -1.64 1.48", "N 1.61 0.60 -1.78"], "next_state_found": {"method": "HSE06", "higher_by_eV": {"HSE06": 0.07}, "net_spin_μB": 0, "structure": "One C lies 0.49 Å from a 4-fold site of Si, with 3 N at 1.25 to 1.51 Å. A 4-fold site of Si is empty, 2.72 Å from the C."}}, {"method": "HSE06", "charge": -5, "stable_for_fermi_levels_eV": null, "net_spin_μB": 1, "structure": "One C lies between the sites, with 2 N at 1.23 to 1.37 Å. A 4-fold site of Si is empty, 1.09 Å from the C. A 4-fold site of Si is empty, 2.09 Å from the C. The two empty sites are 3.00 Å apart. Of the host's other atoms, these have drawn together: Si–Si from 3.00 to 2.50 Å and N–Si from 3.11 to 1.84 Å. Of the host's other atoms, these have drawn apart: Si–N from 1.73 to 2.49 Å. Its largest moments, in μB, are 0.50 on C and 0.15 on N.", "energy_eV": {"HSE06": 1053.392}, "of_which_Kumagai_Oba_correction_eV": 5.909}, {"method": "HSE06", "charge": -6, "stable_for_fermi_levels_eV": [5.33, 5.78], "net_spin_μB": 0, "structure": "One C lies between the sites, with 2 N at 1.27 to 1.43 Å and 1 Si at 1.94 Å. A 4-fold site of Si is empty, 1.09 Å from the C. A 4-fold site of Si is empty, 2.23 Å from the C. The two empty sites are 3.00 Å apart. Of the host's other atoms, these have drawn together: N–Si from 3.11 to 1.94 Å, Si–Si from 3.00 to 2.48 Å and Si–N from 3.11 to 1.82 Å. Of the host's other atoms, these have drawn apart: Si–N from 1.73 to 2.56 Å.", "energy_eV": {"HSE06": 1058.173}, "of_which_Kumagai_Oba_correction_eV": 7.933, "nearest_atoms": ["C -0.13 -0.43 -0.41", "N -0.63 0.54 0.24", "N 0.76 -1.41 0.13", "N 0.77 3.20 0.21", "Si -0.75 -0.80 -2.22", "N -1.80 -1.47 1.84", "N 1.89 0.88 -1.44", "N 1.80 0.49 1.91", "N -2.30 -1.13 -1.55", "Si 1.53 -1.29 1.69"], "next_state_found": {"method": "HSE06", "higher_by_eV": {"HSE06": 0.14}, "net_spin_μB": 0, "structure": "One C lies between the sites, with 2 N at 1.27 to 1.46 Å and 1 Si at 1.96 Å. A 4-fold site of Si is empty, 1.06 Å from the C. A 4-fold site of Si is empty, 2.26 Å from the C. The two empty sites are 3.00 Å apart. Of the host's other atoms, these have drawn together: N–Si from 3.11 to 1.90 Å."}}], "search": {"charges_tried": [-8, -7, -6, -5, -4, -3, -2, -1, 0, 1, 2, 3, 4], "r2SCAN_relaxations_in_the_small_cell": 996, "r2SCAN_relaxations_in_the_main_cell": 115, "HSE06_relaxations": 56}, "host_crystal": {"lattice": "relaxed in r²SCAN", "primitive_cell_Å": ["0.0000 0.0000 -2.9056", "3.8027 -6.5865 0.0000", "-7.6055 0.0000 0.0000"], "atoms_Å": ["Si -4.0126 -3.9121 -2.1792", "Si 0.2099 -2.6744 -0.7264", "Si 1.3817 -5.4311 -0.7264", "Si -5.1844 -1.1554 -2.1792", "Si -2.2112 -1.5190 -2.1792", "Si -1.5916 -5.0676 -0.7264", "N -3.8027 -2.1955 -2.1792", "N 0.0000 -4.3910 -0.7264", "N -2.4278 -4.6168 -2.1792", "N -1.3750 -1.9697 -0.7264", "N -4.8211 -4.4109 -0.7264", "N 1.0184 -2.1756 -2.1792", "N 1.4094 -6.3806 -2.1792", "N -5.2121 -0.2059 -0.7264"], "static_permittivity_in_r2SCAN_xx_yy_zz": [7.7, 7.7, 7.7], "supercells": {"small": {"atoms": 84, "nearest_image_Å": 9.6}, "main": {"atoms": 168, "nearest_image_Å": 13.2, "matrix": [[0, 2, 1], [0, 1, -1], [-4, -1, 0]], "k_point": [0.105, -0.188, -0.292]}, "large": {"atoms": 336, "nearest_image_Å": 16.3}}}, "notes_on_the_results": {"notes_with_values_in_HSE06_unless_they_name_another_method": ["C_Si–v_Si(+2) is metastable: in r²SCAN the same atoms are 1.12 eV lower as another defect, which isn't counted and wasn't itself searched. There: One N lies 0.62 Å from a 4-fold site of Si, with 3 N at 1.41 Å. One C lies 0.67 Å from a 4-fold site of Si, with 3 N at 1.37 to 1.40 Å. A 3-fold site of N is empty, 2.35 Å from the N and 2.39 Å from the C. Those two atoms are 4.12 Å apart. Its largest moments, in μB, are 0.62 on Si, 0.50 on N, 0.14 on N, 0.12 on N and 0.12 on N.", "C_Si–v_Si(+2) has more bonds between the host's anions than at -4, so its further holes may be held by the rearranged host as much as by the defect.", "C_Si–v_Si(+1) is metastable: in r²SCAN the same atoms are 0.32 eV lower as another defect, which isn't counted and wasn't itself searched. There: One C lies 0.66 Å from a 4-fold site of Si, with 3 N at 1.36 to 1.41 Å. One N lies 0.46 Å from a 4-fold site of Si, with 2 N at 1.44 to 1.49 Å. A 3-fold site of N is empty, 2.38 Å from the C and 1.74 Å from the N. Those two atoms are 3.68 Å apart. Its largest moments, in μB, are 0.67 on N and 0.12 on N.", "C_Si–v_Si(+1) has another spin within 0.1 eV, so its spin is undecided.", "C_Si–v_Si(+1) has more bonds between the host's anions than at -4, so its further holes may be held by the rearranged host as much as by the defect.", "C_Si–v_Si(0) has another spin within 0.1 eV, so its spin is undecided.", "C_Si–v_Si(-1) has more of the host's atoms off their sites than at -4, so its further carriers may be held by the rearranged host as much as by the defect.", "C_Si–v_Si(-2) has more of the host's atoms off their sites than at -4, so its further carriers may be held by the rearranged host as much as by the defect.", "C_Si–v_Si(-4) has a charge correction of 3.9 eV, so its energy is less sure.", "C_Si–v_Si(-6) has more electrons than such parts usually hold, near the conduction band, so some may be the host's own.", "C_Si–v_Si(-6) has a charge correction of 7.9 eV, so its energy is less sure.", "C_Si–v_Si(-6) fits a point charge poorly, so its correction may be off by 0.4 eV, by a rough estimate.", "In r²SCAN, at some Fermi levels, the atoms of C_Si–v_Si are lower as another defect of charge +2, which isn't counted. There: One N lies 0.62 Å from a 4-fold site of Si, with 3 N at 1.41 Å. One C lies 0.67 Å from a 4-fold site of Si, with 3 N at 1.37 to 1.40 Å. A 3-fold site of N is empty, 2.35 Å from the N and 2.39 Å from the C. Those two atoms are 4.12 Å apart. Its largest moments, in μB, are 0.62 on Si, 0.50 on N, 0.14 on N, 0.12 on N and 0.12 on N.", "C_Si–v_Si(+1) has a state in which atoms of the host have joined or left their sites, which isn't counted, whether the host or a guest holds the further holes. It would lie under the less positive charges for a Fermi level below 1.52 eV. The state that is given lies 0.67 eV above it.", "C_Si–v_Si(+2) has a state in which atoms of the host have joined or left their sites, which isn't counted, whether the host or a guest holds the further holes. It would lie under the less positive charges for a Fermi level below 1.58 eV. The state that is given lies 2.19 eV above it.", "C_Si(-4) is metastable: in r²SCAN the same atoms are 0.20 eV lower as another defect, which isn't counted and wasn't itself searched. There: One N lies between the sites, with 1 C at 1.28 Å, 2 Si at 1.79 to 2.11 Å and 1 N at 2.21 Å. One C lies 0.39 Å from a 3-fold site of N, with 1 N at 1.28 Å and 2 Si at 1.79 to 1.83 Å. A 4-fold site of Si is empty, 2.39 Å from the N and 1.98 Å from the C. Those two atoms are 1.28 Å apart.", "C_Si(-4) has more electrons than such parts usually hold, near the conduction band, so some may be the host's own.", "C_Si(-4) has a charge correction of 3.4 eV, so its energy is less sure.", "C_Si(+2) has a state in which atoms of the host have joined or left their sites, which isn't counted, whether the host or a guest holds the further holes. It would lie under the less positive charges for a Fermi level below 0.19 eV.", "v_Si(-4) has a charge correction of 3.8 eV, so its energy is less sure.", "In r²SCAN, at some Fermi levels, the atoms of v_Si are lower as another defect of charge +2, which isn't counted. There: One N lies 0.34 Å from a 4-fold site of Si, with 2 N at 1.38 Å. A 3-fold site of N is empty, 1.83 Å from the N.", "v_Si(+1) has a state in which atoms of the host have joined or left their sites to take the further holes, which isn't counted. It would lie under the less positive charges for a Fermi level below 1.04 eV.", "v_Si(+2) has a state in which atoms of the host have joined or left their sites to take the further holes, which isn't counted. It would lie under the less positive charges for a Fermi level below 1.16 eV."]}, "run_times": ["search of many r²SCAN relaxations, four at a time, in the small cell, 18 runs (83 to 84 atoms): 564 to 3,588 s each on 16 vCPUs (AMD EPYC).", "r²SCAN relaxation, in the main cell, 117 runs: 38 to 308 s each on 8 vCPUs (AMD EPYC, Intel Xeon).", "HSE06 band edges, in the primitive cell (14 atoms): 13 s on 32 vCPUs (AMD EPYC).", "r²SCAN band edges, in the primitive cell, 2 runs (14 atoms): 4 to 16 s each on 32 vCPUs (AMD EPYC).", "HSE06 relaxation, in the main cell, 57 runs: 5 to 20 s each on one H100.", "r²SCAN relaxation, in the large cell: 35 s on 32 vCPUs (AMD EPYC).", "r²SCAN relaxation, in the large cell, 7 runs: 5 to 10 s each on one H100.", "PBE0 relaxation, in the main cell, 8 runs: 5 to 13 s each on one H100.", "PBE0 band edges, in the primitive cell (14 atoms): 11 s on 32 vCPUs (AMD EPYC)."]}